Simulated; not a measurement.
{"material": "amorphous Hf₄₄Si₃₈Zr₁₈ oxynitride with 28% N", "family": "amorphous high-κ oxides", "design": {"base": "Hf", "second": "Zr", "second_percent": 18, "third": "Si", "third_percent": 38, "fourth": null, "fourth_percent": 0, "nitrogen": 28}, "nominal_atomic_percent": {"Hf": 15.97, "N": 17.83, "O": 45.86, "Si": 13.8, "Zr": 6.54}, "method": "One cell of this glass, which learned potentials quenched from the melt and DFT then relaxed. One cell's values scatter about the glass's. Springs kept the hot anions from pairing. So fast a quench leaves more disorder than a real glass has, and the composition may really crystallise or unmix. VASP then calculated the cells in r²SCAN+rVV10 at one k-point, without spin. A cell counts as relaxed if no force is over 0.15 eV/Å. A learned potential proposes how the ions follow a strain or a field, and directions in which it slides are pinned. That can leave one cell's modulus a fifth too high. The moduli are Voigt's averages, an upper bound. Neighbours are counted within 1.32 times the cation's usual distance to its three nearest anions, and their means are over the cations. The mean bond length averages each kind of bond's median. The formation energy is from the elements' crystals and molecules, whose runs had their own cutoff and k-meshes, with no correction. The electrons' responses are plain r²SCAN's. The spectrum is of independent electrons on a finer mesh, with the empty bands raised by HSE06's shift. Tauc's line is fitted where α is 30,000 to 200,000 per cm, and no gap is given where it ends well below the cells' lowest transitions. The index is at 633 nm, from ε∞ in a finite field, with that spectrum's dispersion.", "check_against_measurements": {"summary": "Against measurements on dense films and bulk glasses of oxides and oxynitrides, this method's mean error, and its root-mean-square error in a change, were: density 1% low and 5% (45 cases); Young's modulus 18% low and 21% (29 cases); index 1% high and 3% (34 cases); dielectric constant κ 3% low and 37% (76 cases); Tauc gap 13% low and 23% (31 cases, and 1 with no value). Over amorphous materials of all sorts, they were 1% high and 2% for 50 bond lengths, and 1% high and 13% for 53 coordination numbers. No formation energy or thermal conductivity was compared.", "properties": {"density": {"bar": "met", "least_change_taken_as_resolved": "12%"}, "Young's modulus": {"bar": "missed, with an error in a change of 21% (23% among films), against a bar of 11% and 64% for predicting no change", "least_change_taken_as_resolved": "26%"}, "refractive index": {"bar": "missed, with an error in a change of 4.1% among films, against a bar of 3.5% and 19% for predicting no change", "least_change_taken_as_resolved": "7%"}, "dielectric constant κ": {"bar": "missed, with an error in a change of 37% (45% among films), against a bar of 15% and 90% for predicting no change", "least_change_taken_as_resolved": "57%"}, "Tauc gap": {"bar": "missed, with an error in a change of 23%, against a bar of 9% and 39% for predicting no change", "least_change_taken_as_resolved": "26%"}, "mean bond length": {"bar": "missed, with an error in a change of 2.7% among films, against a bar of 2% and 22% for predicting no change", "least_change_taken_as_resolved": "4%"}, "mean coordination number": {"bar": "missed, with an error in a change of 13% (15% among films), against a bar of 10% and 69% for predicting no change", "least_change_taken_as_resolved": "17%"}}}, "atoms_in_the_cell": {"Hf": 16, "N": 18, "O": 45, "Si": 14, "Zr": 6}, "density_g_per_cm3": 6.383, "youngs_modulus_gpa": 134.625, "mean_coordination": 5.167, "mean_bond_length_angstrom": 1.994, "formation_energy_ev_per_atom": -2.802, "static_dielectric_constant": 15.445, "refractive_index": 2.083, "tauc_gap_ev": 3.995, "bulk_modulus_gpa": 98.422, "shear_modulus_gpa": 52.918, "electronic_dielectric_constant": 4.173, "hse06_gap_between_levels_at_gamma_ev": 3.729, "failures": [], "structure_from_the_learned_potential": {"cubic_cell_side_angstrom": 10.775, "positions_angstrom": {"Hf": [[8.837, 4.311, 4.845], [8.441, 8.663, 6.725], [6.136, 2.506, 7.894], [7.876, 8.876, 10.058], [7.631, 5.949, 8.068], [3.419, 6.304, 2.41], [0.906, 9.179, 6.538], [5.136, 4.504, 5.604], [8.195, 3.241, 10.238], [5.322, 9.893, 7.548], [6.01, 0.179, 4.491], [6.878, 3.242, 2.45], [2.891, 2.774, 2.701], [4.034, 0.43, 10.31], [1.212, 2.573, 10.019], [10.041, 2.331, 1.812]], "N": [[7.952, 1.906, 8.688], [0.727, 4.191, 5.758], [7.25, 9.854, 8.248], [9.364, 10.36, 9.739], [8.53, 7.761, 0.986], [4.789, 2.699, 6.251], [10.176, 3.035, 10.725], [6.203, 9.463, 3.058], [5.871, 8.694, 0.303], [8.975, 7.605, 8.471], [0.626, 8.809, 8.565], [4.525, 6.094, 0.449], [0.385, 9.318, 0.606], [10.259, 8.117, 5.683], [9.443, 0.108, 6.984], [3.023, 5.557, 6.727], [0.567, 5.882, 8.123], [10.509, 8.114, 2.731]], "O": [[0.251, 3.077, 7.977], [6.539, 6.868, 9.525], [2.11, 6.229, 4.109], [4.037, 9.536, 9.066], [4.862, 7.722, 7.544], [10.157, 0.428, 2.76], [1.139, 0.627, 9.517], [2.663, 8.311, 6.189], [1.826, 10.214, 2.927], [5.527, 6.648, 2.798], [0.633, 0.001, 5.205], [2.392, 1.548, 6.5], [9.038, 3.568, 3.004], [9.298, 2.277, 5.383], [2.523, 4.259, 9.321], [4.432, 0.019, 5.928], [3.85, 1.426, 4.027], [1.133, 2.008, 3.912], [6.828, 4.438, 4.362], [10.751, 6.88, 10.554], [6.301, 4.584, 7.219], [6.391, 9.238, 5.773], [7.715, 10.301, 1.078], [8.28, 10.599, 4.533], [9.139, 4.783, 6.845], [2.522, 7.885, 1.8], [2.877, 10.12, 0.619], [3.247, 4.048, 4.433], [7.453, 6.963, 6.184], [4.85, 3.247, 1.933], [1.344, 2.204, 1.445], [8.579, 4.934, 9.37], [6.665, 1.709, 3.571], [2.829, 6.872, 9.068], [4.707, 6.682, 5.217], [5.324, 0.516, 1.011], [8.303, 7.917, 3.936], [9.79, 5.833, 4.186], [5.041, 0.948, 8.511], [3.255, 2.243, 10.595], [8.015, 2.143, 1.21], [5.823, 3.448, 9.682], [6.98, 1.169, 6.212], [2.679, 4.563, 1.752], [7.142, 4.68, 0.965]], "Si": [[0.783, 0.406, 3.637], [9.931, 7.42, 4.155], [8.541, 0.337, 8.473], [1.834, 9.337, 1.531], [10.7, 4.569, 7.275], [6.124, 9.943, 1.407], [10.627, 7.271, 8.941], [2.122, 5.046, 5.208], [8.527, 0.872, 5.767], [3.775, 1.518, 5.674], [10.258, 7.845, 1.031], [0.246, 10.022, 9.787], [3.74, 7.154, 6.483], [2.252, 5.572, 8.369]], "Zr": [[0.549, 2.046, 6.128], [4.308, 4.089, 0.059], [6.608, 6.605, 1.002], [8.713, 9.572, 2.662], [6.354, 7.713, 4.4], [4.565, 7.626, 9.733]]}}, "structure_relaxed_by_dft": {"cubic_cell_side_angstrom": 10.745, "positions_angstrom": {"Hf": [[8.766, 4.316, 4.842], [8.403, 8.65, 6.624], [6.125, 2.499, 7.848], [7.859, 8.855, 10.007], [7.605, 5.935, 8.041], [3.417, 6.259, 2.427], [0.905, 9.208, 6.546], [5.071, 4.509, 5.588], [8.17, 3.243, 10.21], [5.324, 9.87, 7.516], [5.964, 0.187, 4.474], [6.854, 3.249, 2.461], [2.886, 2.748, 2.643], [4.002, 0.435, 10.263], [1.216, 2.572, 10.011], [9.992, 2.341, 1.822]], "N": [[7.944, 1.916, 8.646], [0.721, 4.161, 5.76], [7.266, 9.842, 8.195], [9.362, 10.35, 9.723], [8.511, 7.752, 0.991], [4.756, 2.69, 6.225], [10.149, 3.052, 10.705], [6.184, 9.428, 3.053], [5.866, 8.679, 0.293], [8.947, 7.598, 8.403], [0.639, 8.781, 8.552], [4.506, 6.088, 0.464], [0.399, 9.283, 0.613], [10.271, 8.1, 5.692], [9.486, 0.142, 6.961], [3.013, 5.538, 6.7], [0.56, 5.846, 8.104], [10.484, 8.087, 2.731]], "O": [[0.232, 3.046, 7.974], [6.521, 6.858, 9.504], [2.054, 6.206, 4.091], [4.016, 9.51, 9.02], [4.859, 7.682, 7.519], [10.126, 0.425, 2.751], [1.195, 0.616, 9.503], [2.646, 8.321, 6.189], [1.854, 10.214, 2.901], [5.532, 6.598, 2.787], [0.629, 0.003, 5.163], [2.364, 1.494, 6.51], [9.005, 3.604, 3.001], [9.244, 2.286, 5.345], [2.533, 4.224, 9.284], [4.407, 0.01, 5.913], [3.84, 1.411, 4.008], [1.136, 2.027, 3.899], [6.771, 4.427, 4.345], [10.714, 6.852, 10.515], [6.253, 4.572, 7.187], [6.361, 9.203, 5.747], [7.701, 10.277, 1.079], [8.269, 10.519, 4.568], [9.092, 4.751, 6.837], [2.51, 7.841, 1.849], [2.919, 10.018, 0.604], [3.229, 4.042, 4.397], [7.425, 6.915, 6.149], [4.847, 3.262, 1.954], [1.304, 2.164, 1.431], [8.561, 4.941, 9.353], [6.697, 1.679, 3.551], [2.817, 6.845, 9.042], [4.65, 6.697, 5.167], [5.304, 0.533, 0.995], [8.313, 7.932, 3.997], [9.765, 5.818, 4.197], [5.031, 0.944, 8.49], [3.244, 2.244, 10.677], [8.004, 2.15, 1.212], [5.808, 3.44, 9.636], [6.953, 1.149, 6.207], [2.657, 4.54, 1.727], [7.089, 4.653, 0.941]], "Si": [[0.794, 0.424, 3.608], [9.942, 7.399, 4.168], [8.557, 0.354, 8.445], [1.847, 9.292, 1.532], [10.654, 4.535, 7.267], [6.101, 9.927, 1.403], [10.592, 7.25, 8.899], [2.089, 5.021, 5.185], [8.508, 0.876, 5.755], [3.739, 1.503, 5.662], [10.244, 7.81, 1.036], [0.27, 9.989, 9.766], [3.712, 7.147, 6.464], [2.243, 5.546, 8.341]], "Zr": [[0.524, 2.018, 6.121], [4.312, 4.086, 0.058], [6.606, 6.594, 0.987], [8.701, 9.544, 2.653], [6.339, 7.669, 4.371], [4.541, 7.622, 9.702]]}}, "run_times": ["melt and quench on the learned potential PET-MAD-S 1.6 (with VASP's single points, to correct its pressure), 6 runs (99 to 102 atoms): 5,676 to 6,120 s each on 4 vCPUs (AMD EPYC).", "r²SCAN+rVV10 relaxation in VASP, 6 runs (99 to 102 atoms): 282 to 935 s each on 16 vCPUs (AMD EPYC).", "r²SCAN response to a field in VASP, 4 runs (99 to 102 atoms): 1,862 to 3,262 s each on 16 vCPUs (AMD EPYC).", "r²SCAN+rVV10 force constants in VASP, 4 runs (99 to 102 atoms): 615 to 816 s each on 16 vCPUs (AMD EPYC).", "r²SCAN+rVV10 elastic constants in VASP, 6 runs (99 to 102 atoms): 763 to 1,568 s each on 16 vCPUs (AMD EPYC, Intel Xeon).", "HSE06 levels in VASP, 4 runs (99 to 102 atoms): 232 to 270 s each on 16 vCPUs (AMD EPYC).", "r²SCAN optical spectrum in VASP, 4 runs (99 to 102 atoms): 594 to 1,297 s each on 16 vCPUs (AMD EPYC, Intel Xeon)."]}